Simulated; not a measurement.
{"material": "amorphous Si₄₀Sr₄₀B₂₀ oxide", "family": "silicate glasses and oxynitrides", "design": {"base": "Si", "second": "B", "second_percent": 20, "third": "Sr", "third_percent": 40, "fourth": null, "fourth_percent": 0, "nitrogen": 0}, "nominal_atomic_percent": {"B": 8.0, "O": 60.0, "Si": 16.0, "Sr": 16.0}, "method": "One cell of this glass, which learned potentials quenched from the melt and DFT then relaxed. One cell's values scatter about the glass's. Springs kept the hot anions from pairing. So fast a quench leaves more disorder than a real glass has, and the composition may really crystallise or unmix. VASP then calculated the cells in r²SCAN+rVV10 at one k-point, without spin. A cell counts as relaxed if no force is over 0.15 eV/Å. A learned potential proposes how the ions follow a strain or a field, and directions in which it slides are pinned. That can leave one cell's modulus a fifth too high. The moduli are Voigt's averages, an upper bound. Neighbours are counted within 1.32 times the cation's usual distance to its three nearest anions, and their means are over the cations. The mean bond length averages each kind of bond's median. The formation energy is from the elements' crystals and molecules, whose runs had their own cutoff and k-meshes, with no correction. The electrons' responses are plain r²SCAN's. The spectrum is of independent electrons on a finer mesh, with the empty bands raised by HSE06's shift. Tauc's line is fitted where α is 30,000 to 200,000 per cm, and no gap is given where it ends well below the cells' lowest transitions. The index is at 633 nm, from ε∞ in a finite field, with that spectrum's dispersion.", "check_against_measurements": {"summary": "Against measurements on dense films and bulk glasses of oxides and oxynitrides, this method's mean error, and its root-mean-square error in a change, were: density 1% low and 5% (45 cases); Young's modulus 18% low and 21% (29 cases); index 1% high and 3% (34 cases); dielectric constant κ 3% low and 37% (76 cases); Tauc gap 13% low and 23% (31 cases, and 1 with no value). Over amorphous materials of all sorts, they were 1% high and 2% for 50 bond lengths, and 1% high and 13% for 53 coordination numbers. No formation energy or thermal conductivity was compared.", "properties": {"density": {"bar": "met", "least_change_taken_as_resolved": "12%"}, "Young's modulus": {"bar": "missed, with an error in a change of 21% (23% among films), against a bar of 11% and 64% for predicting no change", "least_change_taken_as_resolved": "26%"}, "refractive index": {"bar": "missed, with an error in a change of 4.1% among films, against a bar of 3.5% and 19% for predicting no change", "least_change_taken_as_resolved": "7%"}, "dielectric constant κ": {"bar": "missed, with an error in a change of 37% (45% among films), against a bar of 15% and 90% for predicting no change", "least_change_taken_as_resolved": "57%"}, "Tauc gap": {"bar": "missed, with an error in a change of 23%, against a bar of 9% and 39% for predicting no change", "least_change_taken_as_resolved": "26%"}, "mean bond length": {"bar": "missed, with an error in a change of 2.7% among films, against a bar of 2% and 22% for predicting no change", "least_change_taken_as_resolved": "4%"}, "mean coordination number": {"bar": "missed, with an error in a change of 13% (15% among films), against a bar of 10% and 69% for predicting no change", "least_change_taken_as_resolved": "17%"}}}, "atoms_in_the_cell": {"B": 8, "O": 60, "Si": 16, "Sr": 16}, "density_g_per_cm3": 3.259, "youngs_modulus_gpa": 40.036, "mean_coordination": 4.875, "mean_bond_length_angstrom": 2.131, "formation_energy_ev_per_atom": -3.058, "static_dielectric_constant": 7.272, "refractive_index": 1.595, "tauc_gap_ev": 6.319, "bulk_modulus_gpa": 41.373, "shear_modulus_gpa": 14.953, "electronic_dielectric_constant": 2.506, "hse06_gap_between_levels_at_gamma_ev": 5.387, "failures": [], "structure_from_the_learned_potential": {"cubic_cell_side_angstrom": 11.431, "positions_angstrom": {"B": [[7.879, 9.108, 1.448], [11.344, 7.957, 4.55], [0.326, 3.104, 0.326], [10.554, 4.539, 2.015], [7.061, 1.989, 0.06], [5.239, 4.833, 4.605], [0.036, 6.835, 2.212], [6.461, 9.379, 5.278]], "O": [[1.506, 3.122, 11.074], [2.341, 9.765, 10.822], [0.151, 10.873, 9.959], [8.029, 6.174, 3.903], [4.845, 4.898, 3.239], [5.978, 6.485, 0.788], [6.514, 9.923, 9.896], [10.43, 4.149, 9.401], [6.803, 9.968, 1.729], [3.179, 4.946, 9.222], [4.957, 5.772, 5.467], [5.685, 5.309, 9.847], [1.906, 10.21, 8.157], [3.646, 0.093, 6.863], [10.665, 3.428, 6.915], [0.699, 8.193, 9.395], [8.24, 0.098, 3.336], [1.209, 1.241, 7.136], [3.104, 3.361, 5.374], [8.99, 1.647, 7.963], [3.09, 1.087, 3.069], [3.956, 7.075, 10.638], [7.495, 8.483, 5.0], [6.44, 2.01, 10.383], [6.079, 3.693, 4.793], [8.719, 9.146, 8.766], [5.874, 9.313, 6.472], [0.558, 5.653, 7.881], [6.848, 4.35, 7.28], [10.595, 5.824, 2.564], [11.364, 4.301, 0.94], [1.341, 0.004, 4.922], [4.444, 2.869, 1.66], [10.989, 1.986, 0.363], [1.079, 5.045, 4.918], [9.936, 7.785, 4.741], [4.049, 0.559, 0.585], [7.227, 7.322, 9.923], [6.075, 10.329, 4.351], [0.695, 8.265, 5.57], [0.762, 2.456, 4.542], [0.596, 6.982, 1.034], [0.351, 7.748, 3.244], [7.716, 2.087, 1.119], [2.677, 1.152, 9.235], [3.985, 7.962, 1.632], [0.905, 11.215, 2.316], [6.351, 1.778, 6.646], [7.868, 5.014, 11.307], [4.397, 6.952, 8.0], [2.937, 9.946, 3.631], [9.756, 3.682, 2.676], [5.66, 0.76, 2.744], [9.424, 5.73, 7.384], [10.404, 1.118, 5.738], [8.51, 8.439, 2.478], [3.62, 5.25, 1.005], [8.462, 2.973, 5.623], [2.314, 3.88, 2.882], [8.311, 8.941, 0.169]], "Si": [[0.602, 1.249, 5.626], [2.042, 11.24, 3.446], [1.834, 3.73, 4.463], [2.454, 0.329, 7.892], [6.804, 11.014, 3.037], [6.785, 6.063, 10.85], [3.741, 4.233, 2.266], [4.317, 1.243, 1.975], [6.886, 3.214, 6.185], [7.759, 8.91, 10.017], [10.637, 4.806, 7.944], [9.556, 2.24, 6.594], [8.471, 7.701, 3.935], [4.343, 6.717, 0.771], [4.282, 6.104, 9.333], [1.211, 9.687, 9.64]], "Sr": [[8.009, 3.726, 9.252], [1.822, 8.886, 1.657], [6.629, 6.787, 6.991], [4.698, 9.734, 11.341], [11.187, 1.72, 9.261], [3.895, 2.9, 10.32], [3.108, 9.266, 6.002], [4.549, 1.411, 5.178], [7.403, 4.47, 2.263], [10.604, 7.987, 7.598], [10.051, 5.029, 4.9], [1.619, 0.582, 0.111], [10.063, 1.258, 2.508], [1.015, 5.785, 10.394], [2.734, 5.423, 6.754], [7.052, 11.172, 7.906]]}}, "structure_relaxed_by_dft": {"cubic_cell_side_angstrom": 11.387, "positions_angstrom": {"B": [[7.934, 9.102, 1.466], [11.378, 7.864, 4.542], [0.291, 3.071, 0.29], [10.473, 4.503, 1.985], [7.001, 1.912, 0.049], [5.186, 4.888, 4.598], [0.024, 6.785, 2.181], [6.464, 9.33, 5.275]], "O": [[1.472, 3.094, 10.986], [2.356, 9.715, 10.772], [0.183, 10.81, 9.829], [7.985, 6.159, 3.912], [4.756, 4.951, 3.245], [5.966, 6.408, 0.861], [6.55, 9.928, 9.905], [10.347, 4.127, 9.367], [6.835, 9.94, 1.743], [3.18, 4.981, 9.182], [4.935, 5.836, 5.462], [5.698, 5.3, 9.834], [1.971, 10.118, 8.094], [3.667, 0.086, 6.803], [10.591, 3.397, 6.89], [0.734, 8.114, 9.343], [8.164, 0.142, 3.44], [1.209, 1.202, 7.11], [3.078, 3.418, 5.372], [8.894, 1.626, 7.923], [3.025, 1.109, 3.019], [4.014, 7.094, 10.621], [7.55, 8.495, 5.01], [6.393, 1.972, 10.32], [6.029, 3.736, 4.756], [8.708, 9.08, 8.722], [5.88, 9.254, 6.474], [0.519, 5.625, 7.833], [6.792, 4.328, 7.256], [10.509, 5.792, 2.53], [11.292, 4.263, 0.917], [1.313, 0.014, 4.875], [4.44, 2.89, 1.685], [10.915, 1.946, 0.325], [1.039, 5.082, 4.878], [9.96, 7.711, 4.743], [4.026, 0.596, 0.55], [7.23, 7.316, 9.999], [6.007, 10.229, 4.328], [0.792, 8.158, 5.556], [0.733, 2.482, 4.56], [0.56, 6.95, 0.992], [0.394, 7.666, 3.225], [7.648, 1.993, 1.117], [2.706, 1.118, 9.189], [3.991, 7.955, 1.667], [0.866, 11.141, 2.278], [6.288, 1.772, 6.57], [7.859, 4.951, 11.316], [4.447, 6.983, 7.986], [2.936, 9.923, 3.585], [9.685, 3.639, 2.658], [5.6, 0.739, 2.743], [9.334, 5.705, 7.341], [10.342, 1.089, 5.722], [8.559, 8.423, 2.494], [3.564, 5.257, 0.995], [8.402, 2.96, 5.569], [2.265, 3.864, 2.869], [8.391, 8.968, 0.191]], "Si": [[0.583, 1.241, 5.608], [2.008, 11.195, 3.405], [1.798, 3.755, 4.458], [2.474, 0.297, 7.844], [6.757, 10.971, 3.061], [6.789, 6.027, 10.874], [3.69, 4.246, 2.262], [4.279, 1.259, 1.957], [6.83, 3.214, 6.135], [7.787, 8.896, 10.013], [10.551, 4.785, 7.908], [9.477, 2.214, 6.555], [8.487, 7.672, 3.946], [4.342, 6.705, 0.803], [4.306, 6.122, 9.309], [1.25, 9.613, 9.565]], "Sr": [[7.94, 3.699, 9.229], [1.807, 8.832, 1.624], [6.679, 6.769, 6.975], [4.707, 9.719, 11.313], [11.129, 1.705, 9.186], [3.861, 2.905, 10.254], [3.229, 9.19, 5.946], [4.477, 1.449, 5.13], [7.328, 4.392, 2.309], [10.589, 7.959, 7.546], [9.993, 4.984, 4.869], [1.597, 0.557, 0.08], [9.984, 1.218, 2.479], [0.982, 5.739, 10.339], [2.689, 5.526, 6.724], [6.971, 11.142, 7.87]]}}, "run_times": ["melt and quench on the learned potential PET-MAD-S 1.6 (with VASP's single points, to correct its pressure), 6 runs (100 atoms): 6,769 to 8,503 s each on 4 vCPUs (AMD EPYC).", "r²SCAN+rVV10 relaxation in VASP, 6 runs (100 atoms): 274 to 1,514 s each on 16 vCPUs (AMD EPYC, Intel Xeon).", "r²SCAN response to a field in VASP, 4 runs (100 atoms): 873 to 2,638 s each on 16 vCPUs (AMD EPYC, Intel Xeon).", "r²SCAN+rVV10 force constants in VASP, 4 runs (100 atoms): 446 to 842 s each on 16 vCPUs (AMD EPYC, Intel Xeon).", "r²SCAN+rVV10 elastic constants in VASP, 6 runs (100 atoms): 1,023 to 1,268 s each on 16 vCPUs (AMD EPYC).", "HSE06 levels in VASP, 4 runs (100 atoms): 162 to 243 s each on 16 vCPUs (AMD EPYC, Intel Xeon).", "r²SCAN optical spectrum in VASP, 4 runs (100 atoms): 453 to 1,139 s each on 16 vCPUs (AMD EPYC, Intel Xeon)."]}